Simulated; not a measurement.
{"formula": "Na2AgCdCl5", "space_group": "Cmc2_1", "property": "refractive index and optical absorption", "method": {"name": "r²SCAN+rVV10 by independent particles, moved to HSE06's gap, without excitons, local fields, phonons or spin–orbit coupling", "program": "dft", "known_error": "In our tests on 54 crystals with direct gaps over 1.2 eV, it missed the refractive index measured below the gap by 3% on average, while Abbe numbers were about a quarter too high, and absorption near the edge was often only half the measured."}, "notes": ["The onsets rest on HSE06's gap, which is too narrow in such halides, and leave out excitons, which lower a real edge and so take back part of that error. In our tests on five, that gap lay from 1.5 eV under the measured edge of absorption to 0.3 above it.", "The remaining notes are on the crystal's structure and ground state.", "r²SCAN+rVV10 puts Cu's and Ag's filled d levels too high, so such a compound's gap is typically 1 to 2 eV too narrow, and can close."], "caution": "Some of these results are doubtful; see the notes after them.", "values": {"refractive_index_at_long_wavelengths": 1.75, "electronic_permittivity": 3.07, "refractive_index_at_589_nm": 1.78, "refractive_index_at_589_nm_by_polarisation": {"along a": 1.76, "along b": 1.81, "along c": 1.78}, "birefringence_at_long_wavelengths": 0.043, "birefringence_at_589_nm": 0.048, "abbe_number": 37, "onset_of_direct_absorption_at_1_per_μm_eV": 4.57, "onset_above_band_gap_eV": 0.54, "onset_of_direct_absorption_at_10_per_μm_eV": 5.51, "direct_absorption_at_589_nm_per_μm": 0, "efficiency_of_an_ideal_solar_cell_0.5_μm_thick_by_direct_absorption_percent": 0.0}, "structure": {"cell": {"a": 3.855, "b": 16.224, "c": 13.62}, "sites": [["Na", "4a", 0, 0.0707, 0], ["Na", "4a", 0, 0.139, 0.3886], ["Ag", "4a", 0, 0.4448, 0.2242], ["Cd", "4a", 0, 0.244, 0.6253], ["Cl", "4a", 0, 0.0871, 0.5971], ["Cl", "4a", 0, 0.248, 0.984], ["Cl", "4a", 0, 0.2735, 0.2569], ["Cl", "4a", 0, 0.3981, 0.6386], ["Cl", "4a", 0, 0.488, 0.889]], "relaxed_in": "r²SCAN+rVV10", "starting_structure": "a calculated one from the Alexandria database"}, "ground_state": {"method": "r²SCAN+rVV10", "program": "dft", "energy_above_hull_meV_per_atom": 42, "magnetic_order": "none"}, "notes_on_the_results": {"notes": ["Every transition is moved up by 0.99 eV, which makes the least direct gap 4.20 eV, as in HSE06. The band gap in HSE06 is 4.03 eV, and without phonons nothing is absorbed between the two.", "The transition across r²SCAN+rVV10's least direct gap, at Γ, is weak: its Kane energy 2|p|²/m is 0.40 eV, as a mean over polarisations (1.2 along a, 0.00 along b and 0.00 along c). The first transition at that point whose mean Kane energy is 1 eV or more lies 1.70 eV higher.", "Direct absorption that is under 1 per μm, but can still matter in a thick piece, begins at the least direct gap of 4.20 eV.", "Some polarisation reaches 1 per μm at 4.27 eV, and at 4.70 eV all of them do, a spread of 0.43 eV. By axis, it is first reached at 4.27 eV along a, 4.70 eV along b and 4.58 eV along c.", "Up to 11 eV, the mean ε₂, smoothed by 0.1 eV, has peaks of 0.91 at 5.6 eV and 4.2 at 9.0 eV.", "Spin–orbit coupling, which is left out, narrows the band gap by 0.06 eV, and may move the onsets by as much."]}, "run_times": {"this_property": ["HSE06 single point with band energies (18 atoms, 20 k-points, bands at 5 k-points): 87 s on 16 vCPUs (Intel Xeon).", "r²SCAN+rVV10 single point with independent-particle optics (18 atoms, 40 k-points, 171 bands, k·p interpolation between the k-points): 3.2 min on 4 vCPUs (Intel Xeon).", "r²SCAN+rVV10 single point with independent-particle optics (18 atoms, 40 k-points, 1 k-point for the optics, 36 empty bands): 1.9 min on 4 vCPUs (Intel Xeon).", "Together these used 44 vCPU-minutes."]}}